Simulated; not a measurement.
{"formula": "Zr2PN", "space_group": "P6_3/mmc", "property": "orbital make-up of the electronic states", "method": {"name": "r²SCAN, with Löwdin's projections of the states", "program": "our DFT code", "known_error": "In our tests on 61 crystals, our DFT code and VASP agreed within 0.05 eV on a centre and 1 point on a share nine times in ten, but another choice of orbitals often changes a share by 10 to 60% of itself, and typically moves a centre by 0.1 eV, or by 0.3 for an early metal's d and 0.7 for a metal's p."}, "notes": ["Our DFT code projects the states on free atoms' orbitals, made orthogonal by Löwdin's method, and our own script averages over energy, so counts and shares are approximate.", "A shell's centre is the mean energy of the middle 80% of its filled states, over all its element's atoms, and its marks are the means around their 10% and 90% points. Its count includes its share of the bonds, so a formally empty shell has one too.", "What a shell has below the lowest energy that is counted, as in the 2s bands of N, O and F, is left out, so its count can be short.", "Energies are from the Fermi level, and states are counted down to −12 eV. A shell may have gaps between its marks, so its centre is a mean and needn't be a level. Weight in a distant band can pull a mark far out, and the centre too.", "Densities of states are of both spins, and are converged to about 5%, except beside narrow peaks and in dips. Those at the Fermi level are averaged over about 0.1 eV, so beside a steep edge they take in its tail.", "The rest of the states lies in shells that aren't named, such as most elements' outer s, or in no orbital, as between the atoms. Most metals' empty p shells aren't projected on, so their neighbours' counts and shares take in part of that weight."], "values": {"filled_shells": {"Zr 4d": {"electrons_per_atom": 2.8, "centre_eV": -3.44, "lower_mark_eV": -7.1, "upper_mark_eV": -0.7}, "P 3p": {"electrons_per_atom": 3.8, "centre_eV": -3.51, "lower_mark_eV": -5.5, "upper_mark_eV": -1.5}, "N 2p": {"electrons_per_atom": 4.1, "centre_eV": -5.17, "lower_mark_eV": -6.2, "upper_mark_eV": -3.7}}, "states_at_the_fermi_level_per_eV_per_atom": 0.14, "mean_states_per_eV_per_atom_in_ranges_from_the_fermi_level": {"−1.5 to 0 eV": 0.34, "−0.3 to 0 eV": 0.13, "0 to 0.3 eV": 0.21, "0 to 1.5 eV": 0.43}, "shares_at_the_fermi_level_percent": {"Zr 4d": 86, "P 3p": 5, "N 2p": 5, "the rest": 4}, "states_at_the_fermi_level_per_eV_per_atom_of_its_element": {"Zr 4d": 0.24, "P 3p": 0.029, "N 2p": 0.026}}, "structure": {"cell": {"a": 3.419, "c": 11.99}, "sites": [["Zr", "4f", "1/3", "2/3", 0.602], ["P", "2c", "1/3", "2/3", 0.25], ["N", "2a", 0, 0, 0]], "relaxed_in": "r²SCAN", "starting_structure": "a calculated one from the Open Quantum Materials Database"}, "ground_state": {"method": "r²SCAN", "program": "our DFT code", "energy_above_hull_meV_per_atom": 101, "magnetic_order": "none"}, "notes_on_the_results": {"notes": ["Within 1.5 eV of the Fermi level the density of states, per eV and atom and averaged over about 0.1 eV, is highest (0.62) at +1.45 eV. Within 1.5 eV of the Fermi level it is lowest (0.12) at −0.05 eV."]}, "run_times": {"this_property": ["Our DFT code, r²SCAN single point with density of states (8 atoms, 432 k-points, 2,904-point k-mesh for the density of states): 20 s on 4 vCPUs (AMD EPYC)."]}}